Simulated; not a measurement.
{"material": "amorphous Sb₂₅Ge₇Te₆₈", "nominal_atomic_percent": {"Ge": 7.0, "Sb": 25.0, "Te": 68.0}, "how_its_cells_were_made": "A learned potential (a NEP) cooled 6 melts of about 98 atoms (starting temperature 1200 K) at 0.7 to 2.1 K/ps, under 0.3 GPa, and another, PET-MAD, annealed them. VASP, in r²SCAN+rVV10 without spin, then relaxed each glass's atoms and volume at 0 K. The melts were cooled under a load, which was chosen to bring six trial glasses near their measured densities. So fast a quench leaves more disorder than a real glass has, and the composition may really crystallise or unmix.", "cell": "Number 3 of 4. One cell's values scatter about the glass's.", "atoms_in_the_cell": {"Ge": 7, "Sb": 26, "Te": 70}, "structure": {"method": "A learned potential's quench, last relaxed in r²SCAN+rVV10 by our DFT code.", "cubic_cell_side_angstrom": 15.35, "positions_angstrom": {"Ge": [[3.98, 15.26, 12.47], [4.52, 7.52, 3.12], [8.13, 6.53, 11.57], [5.3, 3.1, 6.46], [1.27, 11.87, 8.31], [9.96, 1.33, 0.25], [1.8, 6.57, 14.95]], "Sb": [[2.51, 10.32, 0.37], [6.69, 2.72, 12.91], [5.32, 5.26, 13.62], [7.34, 14.68, 5.96], [3.32, 9.08, 11.82], [12.98, 11.75, 0.61], [9.95, 0.43, 4.06], [6.41, 11.73, 8.5], [11.81, 6.32, 5.26], [11.48, 0.4, 9.15], [0.4, 7.87, 7.31], [10.06, 13.03, 12.09], [8.29, 7.68, 4.34], [10.53, 8.76, 13.34], [4.62, 0.3, 8.96], [13.68, 3.95, 8.15], [4.42, 7.78, 6.79], [11.95, 7.63, 1.75], [10.99, 4.14, 11.49], [14.66, 8.47, 13.96], [7.03, 10.38, 13.0], [2.53, 2.51, 0.38], [13.72, 0.06, 1.65], [5.6, 10.89, 4.09], [12.97, 11.86, 7.12], [9.61, 13.08, 0.96]], "Te": [[8.19, 12.2, 3.8], [10.93, 3.69, 8.68], [7.97, 0.02, 1.36], [13.88, 4.19, 11.56], [14.53, 9.54, 1.49], [13.1, 6.93, 7.87], [14.56, 10.46, 9.08], [6.24, 9.06, 1.9], [2.88, 9.18, 4.25], [10.31, 10.29, 4.39], [9.41, 6.46, 6.68], [10.54, 7.21, 10.76], [8.55, 2.85, 4.73], [0.7, 13.44, 6.27], [2.5, 4.67, 13.19], [13.94, 10.05, 5.05], [0.54, 7.11, 3.4], [2.08, 3.89, 8.45], [1.22, 10.67, 13.17], [1.4, 6.83, 9.89], [5.99, 1.95, 4.11], [11.89, 15.19, 6.01], [6.17, 8.02, 10.55], [5.86, 5.99, 4.85], [7.68, 12.92, 14.16], [7.78, 4.17, 10.56], [12.34, 13.24, 3.05], [6.35, 14.33, 11.18], [12.14, 6.65, 14.42], [4.41, 12.35, 0.07], [3.12, 5.59, 1.93], [10.95, 9.82, 7.05], [14.06, 5.13, 2.56], [15.21, 15.35, 10.79], [10.39, 9.9, 0.92], [14.31, 7.02, 11.25], [4.92, 13.29, 6.48], [12.45, 3.57, 5.51], [8.1, 6.78, 14.14], [4.72, 6.01, 9.16], [8.67, 10.85, 10.71], [12.31, 1.4, 11.85], [4.2, 8.31, 14.43], [4.36, 13.08, 2.74], [0.34, 13.14, 0.9], [2.41, 0.71, 2.65], [0.68, 11.68, 4.18], [8.88, 0.23, 11.43], [3.3, 10.3, 8.46], [4.77, 0.95, 14.84], [0.15, 1.58, 14.48], [8.79, 13.08, 7.78], [15.31, 1.41, 3.64], [11.59, 2.12, 2.28], [1.0, 14.33, 13.81], [1.48, 5.44, 6.06], [9.8, 5.85, 2.67], [7.03, 1.48, 7.95], [14.86, 4.68, 15.31], [2.01, 13.75, 10.02], [14.23, 0.8, 8.27], [4.66, 11.59, 12.07], [9.0, 3.58, 14.64], [12.1, 13.07, 10.01], [5.58, 4.55, 0.99], [4.03, 2.25, 10.99], [2.93, 1.73, 6.85], [6.88, 9.27, 6.99], [12.87, 10.34, 12.76], [11.38, 14.65, 14.48]]}}, "density": {"method": "The volume that VASP's r²SCAN+rVV10 gave after the learned potential's quench.", "known_error": "It was about 4% under the measured density in 32 chalcogenide glasses and films.", "g_per_cm3": 5.79}, "thermal_conductivity": {"method": "Calculated by the harmonic theory of Allen and Feldman, in r²SCAN+rVV10 without spin, by our plane-wave PAW DFT code. That relaxed the cell's atoms again at its volume, to 0.003 eV/Å, and found its force constants by perturbation theory, at 300 eV and Γ. They were interpolated to 4×4×4 wavevectors. The long-ranged forces of the Born charges are left out in this cell, where the filled and empty levels at that k-point, which may be a defect's, lie within 0.5 eV, and the levels there are smeared by 0.05 eV. A mode's diffusivity sums its couplings to the others by the heat flux, and we gave that sum's delta function a Gaussian's standard deviation of 0.25 meV, which is four spacings of the lower half of the modes. The modes have Bose–Einstein statistics, and the structure is frozen at every temperature. Anharmonicity, the long free paths of sound waves, any electrons' heat and a film's interfaces are left out.", "known_error": "It usually reads low, and it failed its check on changes. For about 35 chalcogenide glasses and films at room temperature, it gave a median of about 0.75 of the measured value, and 0.6 to 1.15 for eight in ten. Most bulk selenides read about 0.7, as did Ge₂Sb₂Te₅, the best-measured film, while one laboratory's films and two Te-rich glasses mostly read high. It followed the changes among bulk Ge–Ga–Se glasses, but among like tellurides it did worse than assuming none. Other temperatures are unchecked, and many such glasses soften or crystallise below 600 K.", "at_300_k_w_per_m_k": 0.143, "along_x_y_and_z_at_300_k_w_per_m_k": [0.151, 0.149, 0.129], "by_temperature_w_per_m_k": {"100 K": 0.135, "150 K": 0.14, "200 K": 0.142, "250 K": 0.143, "300 K": 0.143, "400 K": 0.144, "500 K": 0.144, "600 K": 0.144}}, "notes_on_the_results": {"remarks": ["1 of the 6 melts showed Bragg peaks at first, and ended amorphous only when cooled again, faster.", "2 of the 6 melts ended with crystallites or stacked layers, and are left out."]}, "run_times": ["r²SCAN+rVV10 relaxation, perturbation theory and Allen–Feldman sums in our DFT code (103 atoms): 3,359 s on 16 vCPUs (AMD EPYC)."]}